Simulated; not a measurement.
{"formula": "IrAs2", "space_group": "P2_1/c", "property": "the gap in a hybrid whose exact exchange follows the crystal's screening at every distance", "method": {"name": "a range-separated dielectric-dependent hybrid, starting from the crystal as relaxed in r²SCAN", "program": "dft", "run_in": "DD-RSH-CAM with spin–orbit coupling", "in_general": "DD-RSH-CAM (Chen et al., 2018, Phys. Rev. Materials 2, 073803) has full exact exchange at short range, and at long range a share 1/ε∞, by r²SCAN. Elements beyond Ni bring spin–orbit coupling, except beside some lanthanides. Zero-point motion is omitted. On 37 semiconductors without O or Cu, at measured cells, its mean error was 0.16 eV, and plain HSE06's 0.22. Many oxides' gaps are 0.5 to 1 eV too wide. The DFT code gives the permittivity, the screening and the levels. Our own scripts fit the range, and find the band edges, taking levels between the k-mesh's points from a like hybrid of shorter range.", "caveats": ["Where a band edge is made of d levels whose shell isn't full, DD-RSH-CAM's gap can be far too wide: by 1 to 3 eV in the monoxides from MnO to NiO (Liu et al., 2020, J. Phys.: Condens. Matter 32, 015502). In our tests it is 0.7 eV too wide in TiO₂, whose shell is empty, and in LiCoO₂, whose cobalt has no moment, it is 6.5 eV where HSE06 gives 4.2."]}, "notes": ["The DFT code calculated the crystal as relaxed in r²SCAN, with no atom moved, and made its orbitals self-consistent in the dielectric-dependent hybrid DD-RSH-CAM. Here its share of exact exchange falls from 100% at short range to 5.5% at long range, and the rest is PBE's. The share is half way down when two electrons are 0.35 Å apart.", "Where a band edge is made of d levels whose shell isn't full, DD-RSH-CAM's gap can be far too wide: by 1 to 3 eV in the monoxides from MnO to NiO (Liu et al., 2020, J. Phys.: Condens. Matter 32, 015502). In our tests it is 0.7 eV too wide in TiO₂, whose shell is empty, and in LiCoO₂, whose cobalt has no moment, it is 6.5 eV where HSE06 gives 4.2."], "structure": {"cell": {"a": 6.09, "b": 6.097, "c": 6.189, "beta": 112.89}, "sites": [["Ir", "4e", 0.2275, 0.0004, 0.2085], ["As", "4e", 0.1616, 0.1291, 0.8161], ["As", "4e", 0.3456, 0.6256, 0.1265]], "relaxed_in": "r²SCAN", "starting_structure": "a measured one from the Crystallography Open Database"}, "values": {"band_gap_by_DD-RSH-CAM_in_eV": 1.05, "excess_of_the_least_direct_gap_over_the_band_gap_by_DD-RSH-CAM_in_eV": 0.29, "electronic_permittivity_by_r²SCAN": 18.17, "inverse_range_of_the_screening_in_Å⁻¹": 1.38}, "notes_on_the_results": {"notes": ["The share at long range is the inverse of the electronic permittivity, which by perturbation theory in r²SCAN is 18.2, the mean of the principal values 17.4, 17.6 and 19.5.", "The inverse range, μ = 1.38 Å⁻¹, is fitted to the screening, as calculated at 870 wavevectors in the random-phase approximation on r²SCAN's bands.", "Band gap in DD-RSH-CAM, with spin–orbit coupling: 1.05 eV, indirect, from a point near k = (0.43, 0.49, −0.54) to Γ. The least direct gap is 1.33 eV, at a point near k = (0.43, 0.49, −0.54). Without the coupling the band gap is the same. The change that the coupling makes was found on a coarser k-mesh. Here k is in the reciprocal axes of the conventional cell."]}, "run_times": {"this_calculation": ["r²SCAN DFPT permittivity and Born charges with their ground state (12 atoms, 5×5×5 k-mesh, 8×8×8 k-mesh for the density and further k-points of its own for the field's response): 3.7 min on 16 vCPUs (AMD EPYC).", "RPA@r²SCAN dielectric matrix at one q-point with its ground state (12 atoms, 4 k-points, 883 empty bands, 150 eV screening cutoff): 22 s on 16 vCPUs (Intel Xeon).", "DD-RSH-CAM single point, 2 runs (12 atoms): 55 s (36 k-points) and 1.9 min (72 k-points) on 16 vCPUs (Intel Xeon).", "DD-RSH-CAM's screened stand-in single point with band energies, 2 runs (12 atoms): 2.0 min (72 k-points, bands at 8 k-points) and 2.4 min (36 k-points, bands at 11 k-points) on 16 vCPUs.", "r²SCAN+SOC single point with band energies (12 atoms, 60 k-points, with a search for the band edges over many further k-points): 22 s on 16 vCPUs (Intel Xeon).", "DD-RSH-CAM+SOC single point (12 atoms, 36 k-points): 8.7 min on 16 vCPUs (Intel Xeon).", "DD-RSH-CAM's screened stand-in+SOC single point with band energies (12 atoms, 36 k-points, bands at 2 k-points): 8.1 min on 32 vCPUs (Intel Xeon).", "Together these used 9.7 vCPU-hours."]}}